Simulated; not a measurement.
{"formula": "La2Pd2Al", "space_group": "P4/mbm", "property": "relaxed structure and formation energy", "method": {"name": "r²SCAN", "program": "dft", "known_error": "On alloys and other crystals with few anions or none in our tests, it missed measured formation enthalpies by 0.05 eV per atom and volumes by 1.5% on average. Its competing phases and elements may have used any of our builds. Put on one zero, their energies agreed within 0.13 meV per atom in nine of ten, but about one magnetic run in fifty ended in another state."}, "notes": ["A learned potential took the relaxation's first steps, and DFT finished it. No distortion of lower symmetry was looked for, except any that an order of spins or orbitals brings, so the crystal may be unstable against one.", "The hull is built from a list of measured and predicted phases of these elements, in the same method. Most of those were relaxed by a learned potential and then loosely by DFT, which in a few left the potential's cell as it was.", "In our tests the cohesive energies of 22 transition metals missed by 0.4 eV per atom on average, and a compound carries its elements' errors in proportion.", "The states at the Fermi level are averaged over about 0.1 eV.", "The formation energy is relative to double hcp La, fcc Pd (ferromagnetic in r²SCAN, unlike the real metal; the moments lower that metal by about 10 meV per Pd atom) and fcc Al."], "structure": {"cell": {"a": 7.673, "c": 4.053}, "sites": [["La", "4g", 0.1782, 0.6782, 0], ["Pd", "4h", 0.3683, 0.8683, 0.5], ["Al", "2b", 0, 0, 0.5]], "relaxed_in": "r²SCAN", "before_relaxation": {"source": "a calculated one from the Alexandria database", "space_group": "P4/mbm", "cell": {"a": 7.702, "c": 4.053}, "sites": [["La", "4g", 0.1771, 0.6771, 0], ["Pd", "4h", 0.3678, 0.8678, 0.5], ["Al", "2b", 0, 0, 0.5]]}}, "values": {"formation_energy_eV_per_atom": -0.786, "energy_above_hull_meV_per_atom": 55, "cohesive_energy_eV_per_atom": 4.72, "band_gap_eV": 0.0, "states_at_fermi_level_per_eV_per_atom": 0.63, "unenhanced_sommerfeld_coefficient_mJ_per_K2_per_mol_of_atoms": 1.47, "density_g_per_cm3": 7.2, "volume_Å3_per_atom": 23.86, "magnetic_order": "none", "dimensions_of_bonding": 3, "is_polar": false, "nearest_neighbours_Å": {"Pd–Pd": 2.86, "La–Pd": 2.89, "Pd–Al": 3.0}, "neighbours": {"La": "6 Pd (2 at 2.89 and 4 at 3.14 Å), 4 Al at 3.47 Å and 7 La (1 at 3.87, 4 at 3.99 and 2 at 4.05 Å)", "Pd": "1 Pd at 2.86 Å, 6 La (2 at 2.89 and 4 at 3.14 Å) and 2 Al at 3.00 Å", "Al": "4 Pd at 3.00 Å and 8 La at 3.47 Å [distorted cuboctahedron]"}, "lowest_mixture_of_other_formulas": [{"formula": "LaPdAl", "space_group": "Pnma", "share_of_atoms": 0.6, "formation_energy_eV_per_atom": -0.838, "structure_is_by_analogy": true}, {"formula": "LaPd", "space_group": "Cmcm", "share_of_atoms": 0.4, "formation_energy_eV_per_atom": -0.844, "structure_is_from": "the Materials Project"}], "energy_above_that_mixture_meV_per_atom": 55}, "notes_on_the_results": {"notes": ["Another structure of this formula, one from Alexandria in space group C2/c, lies 39 meV per atom below the crystal. That structure has a formation energy of −0.825 eV per atom and 23.3 Å³ per atom, and is listed with 10 atoms in its primitive cell. On its own mesh of k-points, that structure's gap is zero in r²SCAN.", "The relaxed crystal is itself among the listed phases, one built by analogy with a form of La₂Pd₂In.", "No lower state came from starting with parallel spins."]}, "run_times": {"relaxation_and_ground_state": ["The learned potential PET-MAD, first guess at the structure, which DFT may not use (10 atoms): 8 s on 4 vCPUs (AMD EPYC).", "r²SCAN single point, 5 runs (10 atoms): from 13 s (160 k-points, light settings) to 27 s (384 k-points) on 4 vCPUs (Intel Xeon), summing to 98 s.", "r²SCAN relaxation, 2 runs (10 atoms): 5 s (384 k-points, 4 steps) and 7 s (160 k-points, 5 steps) on 16 vCPUs.", "r²SCAN single point with band energies (10 atoms, 180 k-points, bands at 109 k-points): 14 s on 16 vCPUs (Intel Xeon).", "Together these used 14 vCPU-minutes."]}}